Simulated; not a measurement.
{"formula": "In5P3S3", "space_group": "Pmm2", "property": "Raman spectrum", "method": {"name": "harmonic modes at Γ, from force constants by displacements in r²SCAN+rVV10, and Born charges and Raman tensors by perturbation theory in r²SCAN, with Placzek's formula for a powder's areas at 532 nm and 300 K, off resonance", "program": "The DFT code, with our own scripts for the modes, their symmetries and their areas", "known_error": "In our tests on 40 insulators, half of 110 measured Raman lines were met within 1.4%, and nine in ten within 7%; the line of largest area was the one that is measured strongest in 8 of 10 crystals (whose spectra we took from memory), and no efficiency was set against a measured one."}, "notes": ["Strongest means of largest area. Widths aren't calculated, and a narrow line may stand taller.", "Only a few kinds of bond are examined in naming a mode's motion, so it may also stretch others.", "Stability away from Γ wasn't calculated.", "The remaining notes are on the crystal's structure and ground state.", "The gap in r²SCAN+rVV10 is typically 20 to 30% too narrow, by our tests."], "caution": "Some of these results are doubtful; see the notes after them.", "values": {"lines_allowed_by_symmetry": 30, "strongest_line_cm-1": 98, "strongest_line_percent_of_area": 43, "strongest_line_efficiency_1e-9_per_cm_per_sr": 2300, "total_efficiency_1e-9_per_cm_per_sr": 5300, "lines": [{"frequency_cm-1": 36, "symmetry": "A2", "area_percent_of_strongest": null, "kinetic_energy_and_motion": "In 81%"}, {"frequency_cm-1": 46, "symmetry": "B1", "area_percent_of_strongest": null, "kinetic_energy_and_motion": "S 93%"}, {"frequency_cm-1": 51, "symmetry": "B2", "area_percent_of_strongest": 18, "kinetic_energy_and_motion": "In 78%, S 16%"}, {"frequency_cm-1": 55, "symmetry": "B1", "area_percent_of_strongest": 3, "kinetic_energy_and_motion": "In 84%"}, {"frequency_cm-1": 66, "symmetry": "A2", "area_percent_of_strongest": "<1", "kinetic_energy_and_motion": "In 87%"}, {"frequency_cm-1": 66, "symmetry": "B1", "area_percent_of_strongest": "<1", "kinetic_energy_and_motion": "In 85%"}, {"frequency_cm-1": 68, "symmetry": "B2", "area_percent_of_strongest": 2, "kinetic_energy_and_motion": "In 84%"}, {"frequency_cm-1": 75, "symmetry": "A1", "area_percent_of_strongest": 7, "kinetic_energy_and_motion": "In 83%"}, {"frequency_cm-1": 98, "symmetry": "A1", "area_percent_of_strongest": 100, "kinetic_energy_and_motion": "In 71%, S 24%"}, {"frequency_cm-1": 99, "symmetry": "B2", "area_percent_of_strongest": 4, "kinetic_energy_and_motion": "In 84%"}, {"frequency_cm-1": 111, "symmetry": "A1", "area_percent_of_strongest": 4, "kinetic_energy_and_motion": "In 82%"}, {"frequency_cm-1": 134, "symmetry": "B2", "area_percent_of_strongest": "<1", "kinetic_energy_and_motion": "In 80%, S 16%"}, {"frequency_cm-1": 169, "symmetry": "A1", "area_percent_of_strongest": 6, "kinetic_energy_and_motion": "In 92%"}, {"frequency_cm-1": 213, "symmetry": "B2", "area_percent_of_strongest": 6, "kinetic_energy_and_motion": "S 66%, In 33%"}, {"frequency_cm-1": 216, "symmetry": "A1", "area_percent_of_strongest": 30, "kinetic_energy_and_motion": "S 67%, In 29%"}, {"frequency_cm-1": 253, "symmetry": "A2", "area_percent_of_strongest": "<1", "kinetic_energy_and_motion": "S 83%, In 16%; stretches In–S"}, {"frequency_cm-1": 253, "symmetry": "B1", "area_percent_of_strongest": "<1", "kinetic_energy_and_motion": "S 83%, In 16%; stretches In–S"}, {"frequency_cm-1": 293, "symmetry": "B2", "area_percent_of_strongest": 2, "kinetic_energy_and_motion": "S 65%, In 19%, P 16%; stretches In–S"}, {"frequency_cm-1": 304, "symmetry": "A1", "area_percent_of_strongest": 3, "kinetic_energy_and_motion": "P 48%, S 32%, In 19%; stretches In–P and In–S"}, {"frequency_cm-1": 312, "symmetry": "B1", "area_percent_of_strongest": 3, "kinetic_energy_and_motion": "P 80%, In 19%; stretches In–P"}, {"frequency_cm-1": 317, "symmetry": "B2", "area_percent_of_strongest": "<1", "kinetic_energy_and_motion": "P 88%; stretches In–P"}, {"frequency_cm-1": 321, "symmetry": "A1", "area_percent_of_strongest": 28, "kinetic_energy_and_motion": "S 67%, In 21%; stretches In–S"}, {"frequency_cm-1": 322, "symmetry": "A1", "area_percent_of_strongest": 2, "kinetic_energy_and_motion": "S 53%, P 37%; stretches In–S and In–P"}, {"frequency_cm-1": 323, "symmetry": "A2", "area_percent_of_strongest": "<1", "kinetic_energy_and_motion": "P 83%, In 16%; stretches In–P"}, {"frequency_cm-1": 327, "symmetry": "B1", "area_percent_of_strongest": 1, "kinetic_energy_and_motion": "P 84%; stretches In–P"}, {"frequency_cm-1": 327, "symmetry": "A1", "area_percent_of_strongest": 4, "kinetic_energy_and_motion": "P 86%; stretches In–P"}, {"frequency_cm-1": 328, "symmetry": "B2", "area_percent_of_strongest": 2, "kinetic_energy_and_motion": "P 57%, S 28%; stretches In–P"}, {"frequency_cm-1": 342, "symmetry": "B2", "area_percent_of_strongest": "<1", "kinetic_energy_and_motion": "P 87%; stretches In–P"}, {"frequency_cm-1": 351, "symmetry": "A1", "area_percent_of_strongest": 2, "kinetic_energy_and_motion": "P 84%; stretches In–P"}, {"frequency_cm-1": 370, "symmetry": "B2", "area_percent_of_strongest": "<1", "kinetic_energy_and_motion": "S 71%, In 15%; stretches In–S"}], "optical_modes_by_where_symmetry_allows_them": {"Raman": "4A2", "Raman and infrared": "10A1 + 6B1 + 10B2"}, "mean_electronic_permittivity": 7.22}, "structure": {"cell": {"a": 4.084, "b": 12.206, "c": 5.789}, "sites": [["In", "1a", 0, 0, 0], ["In", "2g", 0, 0.3456, 0.0117], ["In", "2h", 0.5, 0.1722, 0.5046], ["P", "1c", 0.5, 0, 0.2577], ["P", "2g", 0, 0.174, 0.761], ["S", "1b", 0, 0.5, 0.7552], ["S", "2h", 0.5, 0.3451, 0.2736]], "relaxed_in": "r²SCAN+rVV10", "starting_structure": "a calculated one, made by putting other elements into a structure from the Materials Project or the Crystallography Open Database and relaxing it with the learned potential PET-OMat"}, "ground_state": {"method": "r²SCAN+rVV10", "program": "dft", "energy_above_hull_meV_per_atom": 42, "magnetic_order": "none"}, "notes_on_the_results": {"notes": ["Its lines under 50 cm⁻¹ aren't counted among the strongest, in the shares or in the efficiencies. They lie close to the laser's own line, and their areas go nearly as the inverse square of an unsure frequency. As calculated, and in percent of the strongest line above 50 cm⁻¹, those areas are 2 at 36 and 22 at 46 cm⁻¹.", "In the vibration at 98 cm⁻¹, with the largest move of an atom taken as 0.1 Å, the first-order changes of length include +0.01 to +0.04 Å for In–P (2.52 to 2.55 Å long, and changing most at 2.54).", "For the three strongest lines above 50 cm⁻¹, the sites with at least 15% of the kinetic energy are: In3 (36%), In2 (28%) and S2 (23%) in the A1 line at 98 cm⁻¹; S2 (65%) and In2 (18%) in the A1 line at 216 cm⁻¹; S1 (62%) and In2 (17%) in the A1 line at 321 cm⁻¹. An element's sites are numbered in the structure's order.", "With a least direct gap of only 1.14 eV in r²SCAN+rVV10, the Raman strengths are rough, and in our test a gap of 1.2 eV gave ZnO the wrong strongest line. They grow fast as a gap narrows, so any error in the gap shows in them, and a laser of 2.33 eV that is near the real gap, or above it, gives other strengths, by resonance.", "Polar modes are given at their transverse frequencies, with only the Raman area that is scattered within about 15 cm⁻¹ of those. Their longitudinal and oblique waves scatter at other frequencies, up to 380 cm⁻¹, and are left out of the lines, the total and the shares."]}, "run_times": {"this_property": ["r²SCAN+rVV10 finite-difference Γ-point phonons with their ground state (11 atoms, 80 k-points): 86 s on 16 vCPUs (Intel Xeon).", "r²SCAN DFPT permittivity and Born charges with their ground state (11 atoms, 80 k-points, 352-point k-mesh for the density and further k-points of its own for the field's response): 47 s on 16 vCPUs (AMD EPYC 9R45).", "r²SCAN DFPT Raman tensors and χ⁽²⁾ with their ground state (11 atoms, 48 k-points, 1,056-point k-mesh for the density and further k-points of its own for the field's response): 17 min on 16 vCPUs (AMD EPYC).", "Together these used 5.1 vCPU-hours."]}}